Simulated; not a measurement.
{"material": "amorphous Ga₀.₇Ti₀.₃O₁N₀.₄₃ on monolayer MoS₂", "family": "amorphous insulators on monolayer channels", "design": {"channel": "MoS2", "host": "Ga", "guest": "Ti", "share": 0.3, "nitrogen": 0.3}, "what": "one cell of amorphous Ga₀.₇Ti₀.₃O₁N₀.₄₃", "formula": "Ga35Ti15N21O51", "method": "Quenched from the melt with the learned potential PET-MAD, which also gave the vibrations, and relaxed with its cell in r²SCAN (our DFT code). The gap with vibrations is from one snapshot, so its difference from the gap at rest is noisy. A gap is at Γ. It passes over one filled level for every 20 anions, and up to as many empty ones that are spread over fewer than ten atoms. The optical permittivity is from r²SCAN in VASP.", "check_against_measurements": {"summary": "This method failed its check, against 20 barriers for holes by photoemission on MoS₂ and WS₂ of one or more layers. A change of insulator was 1.31 eV off (root mean square), where 0.5 was allowed and predicting no change gives 1.28. The values were 1.0 eV off, and the worst, one each of TiO₂ and ZnO, 2.5 eV. Three changes of channel on silica were 0.95 eV off, against 0.57. Six conduction edges by internal photoemission were from 0.4 eV too low to 1.4 eV too high. These figures are from before hydrogen was tethered to the anions in the melt. The channel's gap, which the barrier for electrons subtracts, is unchecked, as are the density, the permittivity and the bonds.", "properties": {}}, "caveats": ["By our own rule, a cell is partly crystallised if its cations' strongest Bragg peak is over half a perfect crystal's. Glassy ones have 0.15 to 0.4 of it, and some lie between.", "The hybrid's gaps of these glasses can miss those of real films by about 2 eV either way. Silica's is 9.9 eV against a measured 8.9 (Afanas'ev and Stesmans, 2000)."], "quench_ps": 15.6, "partly_crystallised": false, "density_g_cm3": 4.42, "optical_permittivity_zz": 4.459, "gap_ev": {"r2scan": 2.661, "hse06": 3.62, "dielectric_dependent_pbe0": 4.139, "dielectric_dependent_pbe0_with_vibrations": 4.081}, "cations": {"Ga": {"anions_around": 4.143, "median_bond_angstrom": 1.893}, "Ti": {"anions_around": 5.133, "median_bond_angstrom": 1.937}}, "largest_force_left_ev_angstrom": 0.04, "structure_from_learned_potential": {"lattice_angstrom": [[11.714, 0.0, 0.0], [0.0, 11.714, 0.0], [0.0, 0.0, 11.714]], "sites_fractional": [["Ti", 0.8909, 0.3429, 0.1157], ["O", 0.6369, 0.2257, 0.645], ["N", 0.5808, 0.5453, 0.7392], ["O", 0.475, 0.128, 0.8405], ["N", 0.0994, 0.6114, 0.2031], ["O", 0.4147, 0.4934, 0.97], ["O", 0.9113, 0.1465, 0.3674], ["Ti", 0.3157, 0.1869, 0.3515], ["N", 0.8292, 0.5391, 0.8323], ["O", 0.2017, 0.4086, 0.0609], ["O", 0.6058, 0.3587, 0.9193], ["N", 0.6849, 0.015, 0.2758], ["N", 0.434, 0.3276, 0.7655], ["N", 0.253, 0.2052, 0.6989], ["Ga", 0.264, 0.6253, 0.2521], ["O", 0.2402, 0.4531, 0.2984], ["Ga", 0.7559, 0.1638, 0.3059], ["Ga", 0.6793, 0.3858, 0.296], ["Ti", 0.7099, 0.8579, 0.5783], ["Ti", 0.0287, 0.6515, 0.0526], ["O", 0.7379, 0.1969, 0.842], ["Ga", 0.297, 0.827, 0.377], ["Ti", 0.5354, 0.5666, 0.1671], ["Ga", 0.8193, 0.9174, 0.3124], ["Ga", 0.7602, 0.2994, 0.5512], ["Ti", 0.7227, 0.9049, 0.8541], ["Ga", 0.5698, 0.7003, 0.7218], ["O", 0.7882, 0.0601, 0.0602], ["N", 0.675, 0.2625, 0.4156], ["Ga", 0.1572, 0.1839, 0.5822], ["Ga", 0.6438, 0.322, 0.0715], ["Ga", 0.9392, 0.525, 0.543], ["O", 0.9995, 0.4781, 0.0051], ["O", 0.1441, 0.8925, 0.3745], ["Ti", 0.7644, 0.5643, 0.975], ["Ti", 0.6435, 0.0229, 0.0898], ["Ga", 0.3571, 0.3205, 0.6235], ["N", 0.4, 0.2401, 0.4835], ["O", 0.7013, 0.7417, 0.4472], ["O", 0.4589, 0.6067, 0.5023], ["Ga", 0.4524, 0.9212, 0.5911], ["N", 0.0106, 0.3361, 0.2194], ["Ga", 0.1181, 0.4469, 0.1957], ["N", 0.5601, 0.4117, 0.1804], ["Ti", 0.3581, 0.4063, 0.0824], ["O", 0.0577, 0.3829, 0.8096], ["Ga", 0.9369, 0.9188, 0.0567], ["N", 0.8112, 0.4428, 0.5912], ["O", 0.7774, 0.5037, 0.3198], ["N", 0.2345, 0.6716, 0.4113], ["Ga", 0.5823, 0.2434, 0.8071], ["Ga", 0.0863, 0.3349, 0.9578], ["O", 0.0528, 0.4845, 0.4402], ["Ga", 0.1492, 0.9148, 0.5387], ["Ga", 0.1938, 0.411, 0.4446], ["N", 0.2805, 0.4532, 0.5706], ["O", 0.4036, 0.829, 0.9737], ["O", 0.3572, 0.2631, 0.2197], ["O", 0.4211, 0.9266, 0.742], ["Ga", 0.1075, 0.9754, 0.2446], ["O", 0.6129, 0.8599, 0.112], ["O", 0.0231, 0.5775, 0.6762], ["Ga", 0.9198, 0.0646, 0.5036], ["Ga", 0.5373, 0.9868, 0.3491], ["O", 0.0399, 0.799, 0.0579], ["O", 0.4, 0.0589, 0.3173], ["O", 0.8523, 0.1702, 0.5994], ["O", 0.868, 0.6479, 0.0621], ["Ga", 0.4956, 0.4548, 0.8419], ["Ga", 0.0485, 0.2243, 0.3249], ["O", 0.3068, 0.7907, 0.2202], ["O", 0.8106, 0.8495, 0.9879], ["O", 0.8034, 0.7691, 0.6567], ["O", 0.3833, 0.2708, 0.0006], ["O", 0.5487, 0.0259, 0.5063], ["Ti", 0.5453, 0.7135, 0.4336], ["O", 0.4383, 0.0138, 0.0872], ["O", 0.071, 0.0536, 0.5568], ["Ga", 0.424, 0.1664, 0.1149], ["O", 0.1784, 0.2104, 0.9375], ["Ga", 0.1579, 0.0616, 0.9835], ["O", 0.1962, 0.9683, 0.108], ["O", 0.5736, 0.6367, 0.2966], ["Ti", 0.3105, 0.6017, 0.5485], ["O", 0.4689, 0.8416, 0.3757], ["O", 0.0056, 0.0357, 0.9797], ["O", 0.3074, 0.9089, 0.5222], ["Ti", 0.325, 0.2076, 0.8402], ["N", 0.1595, 0.2547, 0.442], ["Ga", 0.5499, 0.1932, 0.5071], ["O", 0.5822, 0.1722, 0.0963], ["N", 0.0668, 0.8149, 0.6296], ["Ga", 0.0721, 0.634, 0.3716], ["N", 0.6297, 0.6412, 0.0473], ["Ga", 0.7321, 0.5055, 0.7127], ["O", 0.8057, 0.7707, 0.2486], ["O", 0.9398, 0.2563, 0.9903], ["N", 0.624, 0.7827, 0.844], ["O", 0.2634, 0.6753, 0.6842], ["N", 0.767, 0.2761, 0.1918], ["O", 0.6863, 0.9701, 0.6921], ["O", 0.3773, 0.5678, 0.1632], ["O", 0.9502, 0.9533, 0.2156], ["Ga", 0.5485, 0.7702, 0.9862], ["Ga", 0.7652, 0.1071, 0.7161], ["Ga", 0.9287, 0.7926, 0.5514], ["Ga", 0.866, 0.1263, 0.934], ["O", 0.6113, 0.988, 0.9292], ["Ga", 0.741, 0.7575, 0.1067], ["O", 0.8533, 0.0149, 0.8182], ["N", 0.8492, 0.9226, 0.4755], ["Ti", 0.1171, 0.6951, 0.7234], ["O", 0.1574, 0.1191, 0.2755], ["O", 0.076, 0.6516, 0.8805], ["Ti", 0.9891, 0.5146, 0.8366], ["Ti", 0.4358, 0.9783, 0.88], ["Ga", 0.3372, 0.8922, 0.106], ["O", 0.2893, 0.0361, 0.8971], ["N", 0.9319, 0.6668, 0.4493], ["Ga", 0.7969, 0.6502, 0.3565], ["N", 0.5544, 0.7941, 0.5928], ["O", 0.7706, 0.4363, 0.053]]}, "structure_after_r2scan": {"lattice_angstrom": [[11.409, -0.281, -0.132], [-0.281, 12.193, 0.395], [-0.132, 0.395, 11.548]], "sites_fractional": [["Ti", 0.8919, 0.3582, 0.1048], ["O", 0.6414, 0.211, 0.6402], ["N", 0.6093, 0.557, 0.78], ["O", 0.4773, 0.1343, 0.847], ["N", 0.102, 0.6125, 0.1982], ["O", 0.4085, 0.4763, 0.9545], ["O", 0.907, 0.1387, 0.357], ["Ti", 0.3087, 0.1889, 0.3526], ["N", 0.84, 0.5333, 0.8342], ["O", 0.2014, 0.3964, 0.0666], ["O", 0.6163, 0.3494, 0.9172], ["N", 0.6833, 0.0151, 0.2751], ["N", 0.4519, 0.3258, 0.7549], ["N", 0.2511, 0.2081, 0.7003], ["Ga", 0.2786, 0.6218, 0.2489], ["O", 0.2423, 0.4603, 0.2968], ["Ga", 0.7517, 0.1644, 0.2946], ["Ga", 0.67, 0.38, 0.2897], ["Ti", 0.7179, 0.8525, 0.5815], ["Ti", 0.0252, 0.6629, 0.0484], ["O", 0.7525, 0.2035, 0.8308], ["Ga", 0.2943, 0.8181, 0.3774], ["Ti", 0.5411, 0.5634, 0.1833], ["Ga", 0.8137, 0.9161, 0.3068], ["Ga", 0.7659, 0.2927, 0.5473], ["Ti", 0.72, 0.9128, 0.8587], ["Ga", 0.5773, 0.7011, 0.7319], ["O", 0.7781, 0.0745, 0.0623], ["N", 0.6775, 0.2577, 0.4089], ["Ga", 0.1568, 0.1779, 0.58], ["Ga", 0.6323, 0.3173, 0.0736], ["Ga", 0.9445, 0.5209, 0.5499], ["O", 0.9964, 0.4894, 0.0195], ["O", 0.1449, 0.8872, 0.3724], ["Ti", 0.7496, 0.5718, 0.9598], ["Ti", 0.6335, 0.0227, 0.0919], ["Ga", 0.3621, 0.3168, 0.6171], ["N", 0.3972, 0.2326, 0.4851], ["O", 0.6953, 0.7328, 0.45], ["O", 0.4669, 0.6075, 0.5394], ["Ga", 0.458, 0.9184, 0.5922], ["N", 0.0028, 0.3459, 0.2225], ["Ga", 0.1182, 0.455, 0.1855], ["N", 0.5429, 0.4061, 0.1719], ["Ti", 0.371, 0.3976, 0.0837], ["O", 0.0705, 0.3938, 0.8233], ["Ga", 0.9463, 0.9177, 0.0566], ["N", 0.8081, 0.4348, 0.5902], ["O", 0.7113, 0.5304, 0.296], ["N", 0.2419, 0.6645, 0.411], ["Ga", 0.5934, 0.2429, 0.8035], ["Ga", 0.101, 0.3227, 0.9631], ["O", 0.0508, 0.4827, 0.4431], ["Ga", 0.1525, 0.9142, 0.5354], ["Ga", 0.1899, 0.4079, 0.4413], ["N", 0.2833, 0.4446, 0.5682], ["O", 0.3931, 0.8357, 0.9707], ["O", 0.3484, 0.2671, 0.2232], ["O", 0.4276, 0.9446, 0.7389], ["Ga", 0.1078, 0.9808, 0.2475], ["O", 0.6092, 0.8611, 0.1113], ["O", 0.0292, 0.5772, 0.68], ["Ga", 0.9181, 0.0567, 0.4988], ["Ga", 0.5331, 0.9896, 0.3468], ["O", 0.0472, 0.8063, 0.0509], ["O", 0.4063, 0.0748, 0.2985], ["O", 0.862, 0.1648, 0.5891], ["O", 0.8607, 0.6607, 0.0447], ["Ga", 0.5027, 0.445, 0.8391], ["Ga", 0.0439, 0.2247, 0.3173], ["O", 0.3064, 0.7849, 0.2185], ["O", 0.8094, 0.8634, 0.9945], ["O", 0.8065, 0.7567, 0.657], ["O", 0.3878, 0.2635, 0.0104], ["O", 0.5476, 0.0285, 0.5017], ["Ti", 0.5362, 0.7156, 0.4412], ["O", 0.4384, 0.0129, 0.0808], ["O", 0.0764, 0.0462, 0.5504], ["Ga", 0.4178, 0.1549, 0.1356], ["O", 0.1846, 0.2062, 0.9345], ["Ga", 0.1623, 0.0614, 0.9823], ["O", 0.202, 0.9757, 0.1162], ["O", 0.5173, 0.6416, 0.311], ["Ti", 0.3109, 0.5916, 0.5554], ["O", 0.4671, 0.8476, 0.3775], ["O", 0.0054, 0.0472, 0.99], ["O", 0.311, 0.9035, 0.52], ["Ti", 0.3302, 0.2083, 0.8411], ["N", 0.1559, 0.2558, 0.4375], ["Ga", 0.549, 0.1853, 0.5015], ["O", 0.5786, 0.1685, 0.1135], ["N", 0.0708, 0.8081, 0.6264], ["Ga", 0.074, 0.6273, 0.3649], ["N", 0.6199, 0.6477, 0.0575], ["Ga", 0.7406, 0.4988, 0.7129], ["O", 0.802, 0.7724, 0.2496], ["O", 0.9449, 0.2629, 0.9965], ["N", 0.62, 0.7889, 0.8514], ["O", 0.2697, 0.6646, 0.6868], ["N", 0.7617, 0.2893, 0.1871], ["O", 0.7055, 0.9634, 0.6849], ["O", 0.3817, 0.566, 0.1468], ["O", 0.9495, 0.9508, 0.2136], ["Ga", 0.5352, 0.7707, 0.9929], ["Ga", 0.7695, 0.1074, 0.7125], ["Ga", 0.9307, 0.7808, 0.5435], ["Ga", 0.8667, 0.1343, 0.9392], ["O", 0.6103, 0.9926, 0.9232], ["Ga", 0.7376, 0.7588, 0.1041], ["O", 0.8534, 0.0252, 0.8275], ["N", 0.8528, 0.914, 0.4713], ["Ti", 0.1241, 0.6925, 0.7242], ["O", 0.1513, 0.1208, 0.2788], ["O", 0.0829, 0.6553, 0.8858], ["Ti", 0.9999, 0.515, 0.8538], ["Ti", 0.4343, 0.9853, 0.8794], ["Ga", 0.335, 0.8904, 0.1046], ["O", 0.2833, 0.0368, 0.8877], ["N", 0.9309, 0.6579, 0.4467], ["Ga", 0.7869, 0.6496, 0.3581], ["N", 0.5555, 0.7973, 0.5987], ["O", 0.7655, 0.4576, 0.0555]]}, "run_times": ["r²SCAN and HSE06 on the channel in our DFT code, 2 runs (3 to 12 atoms): 8 to 30 s each on 16 vCPUs (AMD EPYC, Intel Xeon).", "melt, quench and vibrations of the glass with PET-MAD, 6 runs (122 atoms): 1,941 to 3,144 s each on 4 vCPUs (AMD EPYC).", "r²SCAN relaxation of the glass in our DFT code, 6 runs (122 atoms): 311 to 630 s each on 16 vCPUs (AMD EPYC, Intel Xeon).", "levels of the glass in our DFT code, once with HSE06 and twice with dielectric-dependent PBE0, 6 runs (122 atoms): 480 to 1,030 s each on 16 vCPUs (AMD EPYC, Intel Xeon).", "melt and quench of the film with PET-MAD, 16 runs (143 atoms): 1,013 to 3,450 s each on 4 vCPUs (AMD EPYC, Intel Xeon).", "relaxation of the sheet on the film with PET-MAD and D3, 16 runs (179 atoms): 455 to 919 s each on 4 vCPUs (AMD EPYC).", "r²SCAN+rVV10 relaxation of the stack in our DFT code, 16 runs (179 atoms): 74 to 144 s each on 16 vCPUs (AMD EPYC, Intel Xeon)."]}